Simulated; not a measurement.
{"material": "MgIn on GaN(0001)", "family": "contacts to nitride semiconductors", "design": {"semiconductor": "GaN", "face": "(0001)", "contact": "MgIn"}, "name": "MgIn on GaN(0001)", "semiconductor": "GaN", "semiconductor_face": "(0001)", "contact": "MgIn", "contact_structure": "relaxed from COD 1538230", "contact_space_group": "P4/mmm", "spin": "none, so any magnetic order is left out", "terminating_element": null, "segregated_element": null, "method": "Periodic cells of alternating semiconductor and contact, each with two interfaces and its own orientation of the contact, which takes the strain. The learned potential PET-MAD chose each cell's endings and arrangement. Our DFT code then relaxed all but the semiconductor's middle in r²SCAN (PAW, 480 eV). A barrier joins r²SCAN's Fermi level to the bulk's HSE06 band edges through the electrostatic potential in that middle, with spin–orbit coupling in the valence edge. It is the named face's, and the interface energy is the mean of that face's and the opposite one's. The interface energy is against the bulk semiconductor and the strained contact, whose strain energy is the learned potential's, at the chemical potentials given, which are in the middle of any range that is left free, and against the pure element for any added atoms. That with no reservoir has each cell at the potentials that favour it least, of those that the two crystals allow. A relaxation has settled once its forces are under 0.12 eV/Å and the next step promises under 0.03 eV, or once they are under 0.35 eV/Å and two steps have gained under 0.03 eV.", "check_against_measurements": {"summary": "This method failed its comparison with measurements on such contacts. Against published electron barriers of 13 contacts on GaN and AlN, it was 1.16 eV off (root mean square), though studies of n-type and p-type layers differ by more than that among themselves. Within one study, the difference between two contacts was 1.00 eV off, which is worse than the 0.42 eV of predicting none. AlGaN₂, BN, most compounds and interface energies are unchecked. That comparison came before the search was made to favour stoichiometric faces, and a rerun of most of its cases was still worse than predicting none. The calculated gaps of GaN and AlN are 3.15 and 5.61 eV, against a measured 3.43 (Liu et al., MRS Proceedings) and 6.02 (Physical Review B 82, 075208, 2010). So these values are this method's, and aren't known to be a real contact's.", "properties": {}}, "notes": ["with one cell, the barrier is that of the arrangement found, and another search could give a different one", "on this polar face the barrier is rough, as the potential's slope in the semiconductor's middle is followed in a straight line to the face", "every interface is clean and at 0 K; the search lets the outer 3 to 4 Å of each crystal mix, which for a reactive metal can take up most or all of the contact, as that may be only 11 Å thick", "the search is short and can miss the lowest arrangement, and the barriers have no image lowering or band bending", "the k-mesh is shifted to leave out the zone's centre, so states at a band's very edge aren't sampled; a negative barrier means that the Fermi level lies in the band, and its size is rough", "VASP supplied the band edges' small steps from the k-mesh to the true extrema, and the spin–orbit shift", "in choosing the cells, any more or less N than a stoichiometric face has was priced at whichever end of the semiconductor's range of chemical potentials favours it least", "the search could add or remove outer atoms, so the element that meets the contact needn't be the one that usually ends this face"], "electron_barrier_eV": 0.87, "hole_barrier_eV": 2.28, "hse06_band_gap_eV": 3.15, "interface_energy_J_per_m2": 1.24, "interface_energy_with_no_reservoir_J_per_m2": 1.45, "values_are": "means over the cells", "cells_without_a_result": 0, "barrier_standard_error_eV": 0.27, "barrier_standard_error_is": "from the 0.27 eV by which such a contact's cells usually scatter", "chemical_potentials_against_the_elements_eV": {"Ga": -0.65, "N": -0.65, "Mg": -0.14, "In": -0.14}, "cells": [{"contact_face": "(101)", "contact_strains_percent": [1.5, -0.8], "area_angstrom2": 35.2, "formula": "Ga35In11Mg13N36", "electron_barrier_eV": 0.87, "hole_barrier_eV": 2.28, "interface_energy_J_per_m2": 1.24, "rough_electron_barrier_at_the_opposite_face_eV": -0.13, "depth_of_the_deepest_atom_whose_bonding_differs_from_the_bulks_angstrom": 5.2, "k_mesh": [6, 6, 1], "largest_force_eV_per_angstrom": 0.186, "relaxation_settled": true, "thickest_mixed_layer_angstrom": 0.3, "contact_atoms": 24, "contact_atoms_over_3.6_angstrom_from_the_semiconductors": 16, "structure_from_the_learned_potential": {"lattice_angstrom": [[6.377, 0.0, 0.0], [-3.188, 5.523, 0.0], [0.098, 1.807, 38.644]], "species": ["Mg", "In", "In", "In", "Mg", "Mg", "Mg", "N", "N", "N", "N", "Ga", "Ga", "Ga", "Ga", "N", "N", "N", "N", "Ga", "Ga", "Ga", "Ga", "N", "N", "N", "N", "Ga", "Ga", "Ga", "Ga", "N", "N", "N", "N", "Ga", "Ga", "Ga", "Ga", "N", "N", "N", "N", "Ga", "Ga", "Ga", "Ga", "N", "N", "N", "N", "Ga", "Ga", "Ga", "Ga", "N", "N", "N", "N", "Ga", "Ga", "Ga", "Ga", "N", "N", "Ga", "Ga", "N", "Ga", "Ga", "N", "N", "N", "Mg", "Ga", "Ga", "Ga", "N", "N", "Mg", "Mg", "In", "In", "In", "In", "Mg", "Mg", "In", "In", "Mg", "Mg", "In", "In", "Mg", "Mg"], "cartesian_positions_angstrom": [[-1.596, 4.661, -14.767], [3.211, 1.892, -14.647], [1.588, 4.613, -14.652], [-0.007, 1.945, -14.559], [4.759, 0.923, -12.177], [1.628, 0.942, -12.174], [3.2, 3.661, -12.177], [0.003, -0.0, -10.891], [1.665, 2.724, -10.8], [3.193, 0.077, -10.791], [4.722, 2.725, -10.79], [0.005, 1.904, -10.076], [-1.534, 4.573, -10.071], [1.546, 4.57, -10.072], [3.194, 1.843, -9.916], [0.004, 1.849, -8.147], [-1.585, 4.6, -8.144], [1.592, 4.6, -8.145], [3.192, 1.842, -8.031], [0.003, 0.002, -7.481], [-1.58, 2.769, -7.435], [0.004, 5.512, -7.434], [1.587, 2.769, -7.434], [0.001, 0.001, -5.54], [4.79, 2.765, -5.51], [0.002, 5.517, -5.509], [1.59, 2.765, -5.509], [1.6, 4.605, -4.856], [3.19, 1.842, -4.861], [-1.596, 4.605, -4.856], [0.002, 1.838, -4.856], [1.594, 4.602, -2.917], [3.188, 1.841, -2.917], [-1.594, 4.602, -2.917], [0.0, 1.841, -2.917], [0.0, 0.0, -2.277], [4.783, 2.761, -2.277], [0.0, 5.522, -2.277], [1.594, 2.761, -2.277], [0.0, 0.0, -0.32], [4.783, 2.761, -0.32], [0.0, 5.522, -0.32], [1.594, 2.761, -0.32], [1.594, 4.602, 0.32], [3.188, 1.841, 0.32], [-1.594, 4.602, 0.32], [0.0, 1.841, 0.32], [1.594, 4.602, 2.277], [3.188, 1.841, 2.277], [-1.594, 4.602, 2.277], [0.0, 1.841, 2.277], [0.0, 0.0, 2.917], [4.783, 2.761, 2.917], [0.0, 5.522, 2.917], [1.594, 2.761, 2.917], [-0.029, 0.021, 4.863], [4.787, 2.728, 4.866], [-0.028, 5.506, 4.895], [1.63, 2.781, 4.902], [1.572, 4.625, 5.533], [3.199, 1.81, 5.535], [-1.637, 4.58, 5.566], [0.04, 1.864, 5.472], [1.706, 4.683, 7.548], [3.316, 1.888, 7.549], [-1.473, 3.05, 7.721], [0.32, -0.05, 7.716], [0.14, 1.917, 7.532], [1.76, 2.853, 8.218], [3.433, 0.135, 8.42], [-1.461, 4.672, 8.816], [2.007, 2.997, 10.175], [3.596, 0.234, 10.44], [0.423, 2.087, 11.108], [-1.348, 4.744, 10.738], [3.512, 2.073, 10.965], [1.959, 4.764, 10.961], [-1.319, 2.984, 11.464], [0.33, 0.13, 11.46], [0.337, 0.164, 13.514], [-1.29, 2.978, 13.516], [3.544, 0.21, 13.861], [1.917, 2.952, 13.798], [-1.304, 4.769, 16.205], [0.277, 2.009, 16.195], [3.512, 2.043, 16.313], [1.924, 4.791, 16.322], [3.303, 3.738, 18.879], [4.869, 0.989, 18.893], [0.086, 3.733, 18.811], [1.662, 0.977, 18.772], [1.573, 2.745, 21.383], [3.171, -0.024, 21.367], [-1.566, 2.749, 21.501], [-0.005, -0.025, 21.406]]}, "structure_relaxed_in_r2scan": {"lattice_angstrom": [[6.377, 0.0, 0.0], [-3.188, 5.523, 0.0], [1.24, 2.045, 38.6]], "species": ["Mg", "In", "In", "In", "Mg", "Mg", "Mg", "N", "N", "N", "N", "Ga", "Ga", "Ga", "Ga", "N", "N", "N", "N", "Ga", "Ga", "Ga", "Ga", "N", "N", "N", "N", "Ga", "Ga", "Ga", "Ga", "N", "N", "N", "N", "Ga", "Ga", "Ga", "Ga", "N", "N", "N", "N", "Ga", "Ga", "Ga", "Ga", "N", "N", "N", "N", "Ga", "Ga", "Ga", "Ga", "N", "N", "N", "N", "Ga", "Ga", "Ga", "Ga", "N", "N", "Ga", "Ga", "N", "Ga", "Ga", "N", "N", "N", "Mg", "Ga", "Ga", "Ga", "N", "N", "Mg", "Mg", "In", "In", "In", "In", "Mg", "Mg", "In", "In", "Mg", "Mg", "In", "In", "Mg", "Mg"], "cartesian_positions_angstrom": [[-1.604, 4.643, -14.936], [3.203, 1.875, -14.586], [1.515, 4.584, -14.497], [-0.015, 1.88, -14.785], [4.697, 0.914, -12.231], [1.666, 0.965, -12.248], [3.157, 3.639, -12.234], [0.005, 0.007, -10.852], [1.651, 2.722, -10.749], [3.183, 0.074, -10.74], [4.722, 2.73, -10.757], [-0.004, 1.895, -10.088], [-1.55, 4.578, -10.088], [1.541, 4.573, -10.091], [3.188, 1.846, -9.924], [-0.001, 1.845, -8.125], [-1.59, 4.599, -8.126], [1.592, 4.599, -8.13], [3.19, 1.842, -8.015], [0.0, -0.0, -7.489], [-1.582, 2.768, -7.446], [0.001, 5.51, -7.451], [1.583, 2.767, -7.449], [-0.002, 0.001, -5.528], [4.786, 2.766, -5.501], [-0.002, 5.518, -5.505], [1.587, 2.766, -5.503], [1.594, 4.605, -4.864], [3.186, 1.842, -4.87], [-1.599, 4.606, -4.864], [-0.002, 1.839, -4.864], [1.594, 4.602, -2.917], [3.188, 1.841, -2.917], [-1.594, 4.602, -2.917], [0.0, 1.841, -2.917], [0.0, 0.0, -2.277], [4.783, 2.761, -2.277], [0.0, 5.522, -2.277], [1.594, 2.761, -2.277], [0.0, 0.0, -0.32], [4.783, 2.761, -0.32], [0.0, 5.522, -0.32], [1.594, 2.761, -0.32], [1.594, 4.602, 0.32], [3.188, 1.841, 0.32], [-1.594, 4.602, 0.32], [0.0, 1.841, 0.32], [1.594, 4.602, 2.277], [3.188, 1.841, 2.277], [-1.594, 4.602, 2.277], [0.0, 1.841, 2.277], [0.0, 0.0, 2.917], [4.783, 2.761, 2.917], [0.0, 5.522, 2.917], [1.594, 2.761, 2.917], [-0.072, 0.045, 4.811], [4.799, 2.759, 4.884], [-0.018, 5.502, 4.879], [1.641, 2.759, 4.9], [1.581, 4.605, 5.541], [3.227, 1.801, 5.548], [-1.662, 4.63, 5.547], [0.042, 1.855, 5.499], [1.753, 4.592, 7.529], [3.359, 1.775, 7.553], [-1.406, 2.751, 7.986], [0.425, -0.204, 7.646], [0.206, 1.804, 7.551], [1.816, 2.771, 8.253], [3.483, -0.002, 8.446], [-1.395, 4.481, 8.774], [2.044, 2.889, 10.178], [3.637, 0.129, 10.421], [0.494, 1.925, 11.084], [-1.271, 4.585, 10.719], [3.496, 1.939, 11.109], [1.985, 4.647, 11.002], [-1.239, 2.819, 11.416], [0.41, -0.026, 11.417], [0.415, -0.046, 13.472], [-1.202, 2.752, 13.48], [3.723, -0.004, 13.791], [2.075, 2.721, 13.75], [-1.188, 4.533, 16.04], [0.364, 1.773, 16.052], [3.646, 1.791, 16.236], [2.057, 4.526, 16.249], [3.48, 3.459, 18.788], [5.077, 0.692, 18.785], [0.19, 3.422, 18.679], [1.801, 0.661, 18.66], [1.764, 2.478, 21.13], [3.372, -0.319, 21.1], [-1.382, 2.442, 21.452], [0.259, -0.291, 21.471]]}}], "notes_on_the_results": {"notes": ["the search could add or remove atoms at the chemical potentials given, as if from a reservoir, and the interface energy includes what that gained; had the two crystals been their only source, with pure elements left over, the same cells would give 1.45 J/m², or less if those elements reacted in turn"]}, "run_times": ["structure search with the learned potential PET-MAD (95 atoms): 551 s on 16 vCPUs (AMD EPYC).", "r²SCAN relaxation in our DFT code (95 atoms): 116 s on 16 vCPUs (AMD EPYC).", "r²SCAN single point in our DFT code (95 atoms): 384 s on 16 vCPUs (AMD EPYC)."]}